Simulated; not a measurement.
{"formula": "Sc5Ge3", "space_group": "P6_3/mcm", "property": "dilute substitutional solute", "of": {"solute": "Sb"}, "method": {"name": "r²SCAN supercell, relaxed in a fixed cell and corrected for its strain", "program": "dft", "known_error": "In pure non-magnetic metals, plain r²SCAN missed 22 measured heats of solution by 0.13 eV on average and up to 0.5, 32 changes of volume by 0.6 Å³ and up to 3.8, with transition metals' the worst, and 18 bindings with a vacancy by 0.07 eV and up to 0.2, and all three heats at saturation were 0.3 to 0.7 eV too high; no compound was checked."}, "notes": ["One atom of Sb took the place of one of Ge or Sc in a supercell of 48 atoms that repeats every 9.9 Å, and the atoms were relaxed in the fixed cell. Each of three unlike sites was calculated.", "No site between the atoms was calculated. Each relaxation kept its starting symmetry, so a lower form with less would have been missed. Zero-point motion and the entropy of vibrations are left out.", "An element's sites are numbered in the order in which the structure lists them."], "structure": {"cell": {"a": 7.936, "c": 5.902}, "sites": [["Sc", "4d", "1/3", "2/3", 0], ["Sc", "6g", 0.2412, 0, 0.25], ["Ge", "6g", 0.607, 0, 0.25]], "relaxed_in": "r²SCAN", "starting_structure": "a calculated one from the Materials Project"}, "values": {"replaces": "Ge", "heat_of_solution_from_its_element_eV": -2.5, "chemical_potential_of_the_replaced_atom_for_that_heat_from_its_element_eV": -2.45, "heat_of_solution_at_saturation_eV": 0.14, "change_of_volume_Å3_per_solute_atom": 7.7}, "ground_state": {"method": "r²SCAN", "program": "dft", "energy_above_hull_meV_per_atom": 0, "magnetic_order": "none"}, "notes_on_the_results": {"notes": ["Its heat of solution on Ge is −2.50 eV, counted from rhombohedral Sb (space group R-3m), so dissolving it gives off heat. That is for the growth of the host that favours the solute most, with a chemical potential, counted from the element at 0 K, of −2.45 eV for Ge, in equilibrium with elemental Sc. It would be 1.13 eV on Sc2 and 1.51 eV on Sc1, in the growth that favours each. So those differences aren't site preferences. In a growth in which the host is poorest in Ge, the Sb prefers the site of Ge to that of Sc2 by 4.48 eV. In a growth in which the host is poorest in Sc, the Sb prefers the site of Ge to that of Sc2 by 2.20 eV. At saturation the heat on Ge is 0.14 eV, with chemical potentials, counted from the elements at 0 K, of −2.29 eV for Sb and −2.11 eV for Ge, in equilibrium with solid Sc₅GeSb₂ (structure by analogy). That heat depends on how stable solid Sc₅GeSb₂ really is, for which only a predicted structure was used. The higher that is, the less dissolves.", "Relaxing moves the nearest atoms: 9 Sc by 0.07 Å outwards on average. By the cell's stress and the host's bulk modulus, each atom of Sb would swell the crystal by 7.7 Å³, or 38% of a mean atom's volume. For the fixed cell's strain, 0.01 eV has been taken off its energy there. No moment was put on the solute."]}, "run_times": {"this_property": ["Choice of a supercell: 2 s on 16 vCPUs (AMD EPYC).", "r²SCAN single point (16 atoms, 525 k-points): 5 s on one H100 GPU.", "r²SCAN single point, 8 runs: from 78 s (48 atoms, 3×3×3 k-mesh, spin-polarised) to 5.3 min (48 atoms, 175 k-points) on 16 vCPUs (AMD EPYC), summing to 19 min.", "r²SCAN relaxation in a fixed cell, 6 runs (48 atoms, 3×3×3 k-mesh): from 32 s (5 steps) to 1.7 min (6 steps) on 16 vCPUs (AMD EPYC), summing to 6.1 min.", "Together these used 6.8 vCPU-hours and 5 s of an H100.", "Its runs, timed or not, include those on the perfect crystal, but not any shared ones behind its elements' energies and its competing phases."]}}